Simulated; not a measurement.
{"material": "amorphous Sr₀.₇Zr₀.₃O₁.₃ on monolayer WS₂", "family": "amorphous insulators on monolayer channels", "design": {"channel": "WS2", "host": "Sr", "guest": "Zr", "share": 0.3, "nitrogen": 0}, "what": "one periodic stack of amorphous Sr₀.₇Zr₀.₃O₁.₃ and monolayer WS₂, with two interfaces", "formula": "Sr33W12Zr14H8O65S24", "method": "A stack is periodic, with one perfect trigonal prismatic sheet of 12 formula units between the two faces of a film of the insulator. The film was melted and quenched alone by the learned potential PET-MAD, with every mass set to 25 u, and four hydrogens on each face, which extra anions balance (two H₂O in an oxide). Restraints kept it within 21 Å, the anions apart, and each hydrogen on an anion near its face. That potential, with D3's dispersion, laid the sheet on the film and set the stack's height. Then r²SCAN+rVV10 relaxed its atoms for up to about eight steps at Γ, and r²SCAN at one other k-point lined up the sheet and the film's middle by the potentials at their atoms. The insulator's edges are medians over 6 cells of the glass alone, which PET-MAD quenched and r²SCAN relaxed. They are from PBE0 with 1/ε∞ of exact exchange, in one snapshot of PET-MAD's zero-point and 300 K vibrations. The sheet is cut from the 2H crystal, as r²SCAN+rVV10 relaxes that. Its edges are the free sheet's in HSE06, each moved as spin–orbit coupling moves r²SCAN's. The code is our DFT code, but for the crystal, the spin–orbit shifts and the glass's ε∞, which are VASP's.", "check_against_measurements": {"summary": "This method failed its check, against 20 barriers for holes by photoemission on MoS₂ and WS₂ of one or more layers. A change of insulator was 1.31 eV off (root mean square), where 0.5 was allowed and predicting no change gives 1.28. The values were 1.0 eV off, and the worst, one each of TiO₂ and ZnO, 2.5 eV. Three changes of channel on silica were 0.95 eV off, against 0.57. Six conduction edges by internal photoemission were from 0.4 eV too low to 1.4 eV too high. These figures are from before hydrogen was tethered to the anions in the melt. The channel's gap, which the barrier for electrons subtracts, is unchecked, as are the density, the permittivity and the bonds.", "properties": {}}, "caveats": ["The barriers rest on the dipoles of the film's faces, which the potential and the assumed amount of hydrogen set, and the standard errors leave that out. The potential feels no long-range field, and nothing keeps a film unpolarised. So a stack's barriers are for the film's middle, between faces whose own can differ by 2 eV. An insulator that is grown on a sheet may meet it quite differently, and its screening of the sheet's gap isn't included.", "A stack has a gap if r²SCAN gives it over 0.3 eV at its one k-point. The others are averaged in, and the mean is unsound if they are the majority.", "By our own rule, a cell is partly crystallised if its cations' strongest Bragg peak is over half a perfect crystal's. Glassy ones have 0.15 to 0.4 of it, and some lie between.", "The hybrid's gaps of these glasses can miss those of real films by about 2 eV either way. Silica's is 9.9 eV against a measured 8.9 (Afanas'ev and Stesmans, 2000).", "The quick quench leaves defects in some films, such as molecules of water, or silicon with under four anions."], "this_stack": {"electron_barrier_ev": 3.202, "hole_barrier_ev": -0.207, "r2scan_gap_at_one_k_point_ev": 0.602}, "mean_of_all_stacks": {"electron_barrier_ev": 3.346, "hole_barrier_ev": -0.35, "percent_with_a_gap": 86.667}, "partly_crystallised": false, "strongest_bragg_peak_of_the_cations": 0.362, "closest_pair_across_without_hydrogen": {"atoms": "S–O", "angstrom": 3.11}, "hydrogens_on_no_anion": 0, "oxygens_with_two_or_more_hydrogens": 0, "quench_ps": 15.0, "structure_from_learned_potential": {"lattice_angstrom": [[10.97, 0.0, 0.0], [-5.485, 9.5, 0.0], [0.0, 0.0, 25.855]], "sites_fractional": [["W", 0.1687, 0.6716, 0.055], ["S", 0.8344, 0.3353, 0.9951], ["S", 0.8358, 0.3371, 0.1154], ["W", 0.3357, 0.0043, 0.0554], ["S", 0.0019, 0.6725, 0.9953], ["S", 0.0002, 0.6694, 0.1153], ["W", 0.1683, 0.1699, 0.0559], ["S", 0.8325, 0.836, 0.9973], ["S", 0.834, 0.8369, 0.1167], ["W", 0.3353, 0.5036, 0.0552], ["S", 0.0009, 0.1683, 0.9953], ["S", 0.0013, 0.1705, 0.1157], ["W", 0.5023, 0.8371, 0.0553], ["S", 0.1686, 0.5043, 0.9952], ["S", 0.1684, 0.5048, 0.1153], ["W", 0.5025, 0.3361, 0.0551], ["S", 0.1674, 0.0027, 0.996], ["S", 0.1687, 0.0042, 0.1165], ["W", 0.6666, 0.6688, 0.0564], ["S", 0.3347, 0.3357, 0.9949], ["S", 0.3364, 0.3371, 0.115], ["W", 0.8335, 0.0034, 0.0562], ["S", 0.5017, 0.6699, 0.9952], ["S", 0.4999, 0.6696, 0.1163], ["W", 0.6676, 0.1692, 0.0555], ["S", 0.3358, 0.8378, 0.9947], ["S", 0.3365, 0.8385, 0.1148], ["W", 0.8347, 0.5032, 0.0551], ["S", 0.5016, 0.1692, 0.9949], ["S", 0.502, 0.1708, 0.1159], ["W", 0.001, 0.8373, 0.0564], ["S", 0.6686, 0.5043, 0.9949], ["S", 0.6683, 0.5021, 0.116], ["W", 0.0019, 0.3367, 0.0551], ["S", 0.6686, 0.0032, 0.995], ["S", 0.6675, 0.0038, 0.1164], ["O", 0.4414, 0.9655, 0.423], ["Sr", 0.15, 0.1184, 0.8838], ["Zr", 0.0052, 0.5559, 0.7309], ["O", 0.8873, 0.9131, 0.5365], ["Sr", 0.7262, 0.5585, 0.8581], ["O", 0.8581, 0.8166, 0.6937], ["O", 0.314, 0.3886, 0.8558], ["O", 0.1027, 0.2722, 0.5038], ["Sr", 0.5499, 0.357, 0.6895], ["Sr", 0.919, 0.2445, 0.232], ["Sr", 0.0791, 0.0198, 0.7009], ["Sr", 0.7456, 0.2487, 0.8261], ["Zr", 0.4524, 0.6768, 0.5445], ["Sr", 0.3976, 0.214, 0.8029], ["O", 0.304, 0.994, 0.8527], ["O", 0.5979, 0.4491, 0.7781], ["O", 0.8225, 0.6102, 0.4473], ["Sr", 0.2601, 0.5817, 0.2509], ["O", 0.5887, 0.6112, 0.5356], ["Zr", 0.1351, 0.4877, 0.4887], ["Zr", 0.3678, 0.1299, 0.6009], ["O", 0.5231, 0.8716, 0.5176], ["Sr", 0.8105, 0.9581, 0.835], ["Zr", 0.6106, 0.2497, 0.2984], ["O", 0.5837, 0.3085, 0.8753], ["O", 0.7446, 0.3216, 0.2416], ["O", 0.1793, 0.5191, 0.4076], ["O", 0.6322, 0.0082, 0.8619], ["O", 0.0638, 0.4698, 0.6705], ["O", 0.7993, 0.0391, 0.4398], ["Sr", 0.6584, 0.9944, 0.3619], ["Sr", 0.7552, 0.7224, 0.6083], ["O", 0.5527, 0.7912, 0.6127], ["Zr", 0.5784, 0.9885, 0.5916], ["Sr", 0.3437, 0.9538, 0.5044], ["O", 0.1381, 0.9555, 0.434], ["Sr", 0.8703, 0.2355, 0.6606], ["Sr", 0.3618, 0.12, 0.3919], ["O", 0.8107, 0.5323, 0.3375], ["O", 0.1747, 0.7361, 0.2187], ["O", 0.9164, 0.5034, 0.8837], ["O", 0.5576, 0.3053, 0.4586], ["Sr", 0.2751, 0.9426, 0.2706], ["O", 0.9357, 0.1494, 0.3204], ["O", 0.5772, 0.5602, 0.4007], ["Zr", 0.3064, 0.7622, 0.4055], ["O", 0.2083, 0.7748, 0.3444], ["O", 0.2412, 0.5527, 0.5653], ["O", 0.8938, 0.1133, 0.7392], ["O", 0.0371, 0.4624, 0.2766], ["O", 0.8813, 0.7728, 0.2651], ["O", 0.5864, 0.5936, 0.6923], ["O", 0.9957, 0.214, 0.8532], ["O", 0.433, 0.3358, 0.6], ["Zr", 0.7614, 0.6422, 0.7396], ["Zr", 0.9287, 0.9615, 0.2953], ["Sr", 0.7406, 0.4524, 0.5296], ["O", 0.222, 0.0693, 0.5482], ["O", 0.4715, 0.7426, 0.3871], ["O", 0.821, 0.9868, 0.2312], ["O", 0.9169, 0.64, 0.787], ["O", 0.4229, 0.2032, 0.2436], ["O", 0.7948, 0.1234, 0.5691], ["O", 0.3586, 0.9182, 0.6035], ["O", 0.813, 0.8567, 0.3568], ["O", 0.2778, 0.3015, 0.4003], ["O", 0.7042, 0.2593, 0.3732], ["Zr", 0.4456, 0.9208, 0.8287], ["O", 0.9421, 0.8658, 0.8858], ["Sr", 0.0105, 0.7974, 0.5044], ["O", 0.18, 0.3362, 0.2208], ["O", 0.1384, 0.7479, 0.7061], ["Sr", 0.9906, 0.765, 0.3719], ["Sr", 0.6643, 0.8721, 0.7078], ["Zr", 0.0661, 0.2502, 0.7776], ["O", 0.1962, 0.7074, 0.4789], ["Sr", 0.2803, 0.278, 0.2951], ["Sr", 0.1246, 0.671, 0.614], ["Sr", 0.6976, 0.783, 0.4527], ["O", 0.8108, 0.487, 0.6992], ["O", 0.2853, 0.7181, 0.8526], ["Sr", 0.0339, 0.1092, 0.4147], ["Sr", 0.9593, 0.3869, 0.3588], ["O", 0.5487, 0.1555, 0.56], ["Zr", 0.9708, 0.113, 0.5531], ["O", 0.3851, 0.5244, 0.3142], ["O", 0.1304, 0.0246, 0.3159], ["O", 0.0453, 0.1669, 0.6247], ["Zr", 0.6779, 0.4444, 0.4015], ["O", 0.626, 0.0513, 0.6638], ["Sr", 0.096, 0.7714, 0.8522], ["Sr", 0.3858, 0.9342, 0.7047], ["O", 0.4693, 0.8166, 0.765], ["Sr", 0.3673, 0.3372, 0.5037], ["Sr", 0.9172, 0.5752, 0.2449], ["Sr", 0.4374, 0.5735, 0.7776], ["Sr", 0.25, 0.4056, 0.6444], ["Sr", 0.1306, 0.4772, 0.8731], ["O", 0.6997, 0.7322, 0.7951], ["O", 0.2471, 0.356, 0.7355], ["Sr", 0.704, 0.1646, 0.4746], ["O", 0.9287, 0.4038, 0.4859], ["O", 0.5179, 0.3428, 0.3367], ["O", 0.9133, 0.6419, 0.5765], ["O", 0.1211, 0.0985, 0.7924], ["Sr", 0.6493, 0.6277, 0.3096], ["Zr", 0.3726, 0.5113, 0.3924], ["O", 0.3632, 0.5511, 0.4761], ["O", 0.5191, 0.0953, 0.778], ["O", 0.3306, 0.1166, 0.6779], ["O", 0.5051, 0.044, 0.3058], ["O", 0.0226, 0.423, 0.7842], ["H", 0.8008, 0.9186, 0.2044], ["H", 0.217, 0.3168, 0.1902], ["H", 0.1904, 0.759, 0.1826], ["H", 0.4559, 0.2184, 0.2084], ["H", 0.5524, 0.2495, 0.9054], ["H", 0.8873, 0.473, 0.9187], ["H", 0.375, 0.4244, 0.8855], ["H", 0.9165, 0.8497, 0.9218]]}, "structure_after_r2scan": {"lattice_angstrom": [[10.97, 0.0, 0.0], [-5.485, 9.5, 0.0], [0.0, 0.0, 25.855]], "sites_fractional": [["W", 0.1586, 0.6494, 0.0535], ["S", 0.8231, 0.3121, 0.9941], ["S", 0.8252, 0.3138, 0.115], ["W", 0.3259, 0.9819, 0.0542], ["S", 0.9907, 0.6496, 0.9937], ["S", 0.9906, 0.6466, 0.1149], ["W", 0.158, 0.1476, 0.0549], ["S", 0.8221, 0.8132, 0.9957], ["S", 0.8237, 0.8141, 0.1161], ["W", 0.3248, 0.4816, 0.0541], ["S", 0.9908, 0.1463, 0.9938], ["S", 0.992, 0.1492, 0.1154], ["W", 0.4926, 0.815, 0.0538], ["S", 0.1583, 0.4818, 0.9931], ["S", 0.158, 0.4831, 0.1143], ["W", 0.4925, 0.3139, 0.0544], ["S", 0.1579, 0.9803, 0.9944], ["S", 0.1592, 0.9817, 0.1159], ["W", 0.6568, 0.646, 0.0554], ["S", 0.3254, 0.3139, 0.9938], ["S", 0.3257, 0.3152, 0.1148], ["W", 0.8242, 0.9815, 0.0552], ["S", 0.4924, 0.6476, 0.9935], ["S", 0.4898, 0.6474, 0.1154], ["W", 0.6574, 0.1463, 0.0545], ["S", 0.3263, 0.8163, 0.9927], ["S", 0.3271, 0.8155, 0.1139], ["W", 0.8244, 0.4806, 0.0543], ["S", 0.4919, 0.1473, 0.9933], ["S", 0.4921, 0.1475, 0.1154], ["W", 0.991, 0.8148, 0.0554], ["S", 0.6582, 0.4814, 0.9937], ["S", 0.6583, 0.4796, 0.1159], ["W", 0.9919, 0.3147, 0.0539], ["S", 0.6591, 0.9813, 0.9933], ["S", 0.6572, 0.9806, 0.1158], ["O", 0.4474, 0.9724, 0.4224], ["Sr", 0.1604, 0.1359, 0.8862], ["Zr", 0.0082, 0.5567, 0.7312], ["O", 0.895, 0.9243, 0.5315], ["Sr", 0.7271, 0.5528, 0.8554], ["O", 0.8708, 0.8238, 0.6946], ["O", 0.3099, 0.4026, 0.8539], ["O", 0.1102, 0.281, 0.5049], ["Sr", 0.5602, 0.3665, 0.6858], ["Sr", 0.9194, 0.2604, 0.238], ["Sr", 0.0863, 0.036, 0.698], ["Sr", 0.7484, 0.2502, 0.827], ["Zr", 0.4598, 0.6855, 0.5458], ["Sr", 0.3991, 0.2228, 0.7982], ["O", 0.323, 0.0279, 0.86], ["O", 0.599, 0.4514, 0.7758], ["O", 0.8304, 0.6084, 0.4449], ["Sr", 0.2434, 0.6044, 0.2749], ["O", 0.5976, 0.6225, 0.5364], ["Zr", 0.144, 0.4991, 0.491], ["Zr", 0.3728, 0.1329, 0.6018], ["O", 0.5333, 0.8816, 0.5187], ["Sr", 0.8079, 0.9582, 0.8371], ["Zr", 0.6199, 0.2737, 0.2982], ["O", 0.5804, 0.3077, 0.8777], ["O", 0.7392, 0.3386, 0.2347], ["O", 0.1859, 0.5311, 0.4086], ["O", 0.6316, 0.0118, 0.8676], ["O", 0.0707, 0.479, 0.6706], ["O", 0.8041, 0.0563, 0.4368], ["Sr", 0.6539, 0.0043, 0.3621], ["Sr", 0.7655, 0.7348, 0.6076], ["O", 0.557, 0.797, 0.6143], ["Zr", 0.5848, 0.9944, 0.5933], ["Sr", 0.3528, 0.9601, 0.5046], ["O", 0.1404, 0.9508, 0.4305], ["Sr", 0.8783, 0.2413, 0.6606], ["Sr", 0.3639, 0.1253, 0.3918], ["O", 0.7849, 0.5333, 0.3322], ["O", 0.1686, 0.7403, 0.2203], ["O", 0.8915, 0.47, 0.886], ["O", 0.5592, 0.3095, 0.4595], ["Sr", 0.2904, 0.9603, 0.2676], ["O", 0.9395, 0.1522, 0.3206], ["O", 0.5773, 0.5661, 0.4035], ["Zr", 0.3114, 0.769, 0.4053], ["O", 0.2225, 0.7822, 0.3405], ["O", 0.2473, 0.563, 0.5669], ["O", 0.9006, 0.1131, 0.7395], ["O", 0.0134, 0.4634, 0.2904], ["O", 0.8581, 0.7792, 0.2591], ["O", 0.5951, 0.603, 0.6921], ["O", 0.9976, 0.2157, 0.8544], ["O", 0.4308, 0.338, 0.601], ["Zr", 0.7701, 0.6476, 0.7383], ["Zr", 0.9326, 0.9681, 0.2946], ["Sr", 0.7526, 0.4618, 0.529], ["O", 0.2279, 0.0705, 0.5485], ["O", 0.4746, 0.7488, 0.3856], ["O", 0.8466, 0.0118, 0.2259], ["O", 0.9124, 0.6281, 0.7885], ["O", 0.431, 0.2231, 0.2412], ["O", 0.7995, 0.1282, 0.5698], ["O", 0.3657, 0.9242, 0.6057], ["O", 0.829, 0.8646, 0.3587], ["O", 0.2709, 0.3017, 0.4014], ["O", 0.7077, 0.2721, 0.3731], ["Zr", 0.4486, 0.9311, 0.8318], ["O", 0.9566, 0.8829, 0.8861], ["Sr", 0.0186, 0.8051, 0.5032], ["O", 0.1801, 0.3725, 0.2236], ["O", 0.1481, 0.7543, 0.7149], ["Sr", 0.9933, 0.7595, 0.3705], ["Sr", 0.6753, 0.8795, 0.7094], ["Zr", 0.0686, 0.2484, 0.7795], ["O", 0.2046, 0.7164, 0.48], ["Sr", 0.2801, 0.2862, 0.2933], ["Sr", 0.1322, 0.683, 0.6158], ["Sr", 0.7002, 0.7953, 0.4528], ["O", 0.8187, 0.4992, 0.697], ["O", 0.2662, 0.7412, 0.8495], ["Sr", 0.0342, 0.1009, 0.4158], ["Sr", 0.9581, 0.3598, 0.3711], ["O", 0.5542, 0.162, 0.5624], ["Zr", 0.9764, 0.1222, 0.552], ["O", 0.3822, 0.5249, 0.3177], ["O", 0.1333, 0.026, 0.3107], ["O", 0.0507, 0.1733, 0.6241], ["Zr", 0.6754, 0.4488, 0.4018], ["O", 0.6358, 0.0574, 0.6657], ["Sr", 0.1089, 0.8308, 0.829], ["Sr", 0.3966, 0.939, 0.7063], ["O", 0.4842, 0.8254, 0.7711], ["Sr", 0.3732, 0.3428, 0.5057], ["Sr", 0.9085, 0.5843, 0.249], ["Sr", 0.447, 0.576, 0.7743], ["Sr", 0.2549, 0.412, 0.644], ["Sr", 0.1233, 0.4978, 0.8673], ["O", 0.7095, 0.7351, 0.7958], ["O", 0.2463, 0.3495, 0.736], ["Sr", 0.7044, 0.1696, 0.4773], ["O", 0.9368, 0.4094, 0.4876], ["O", 0.5065, 0.3392, 0.3385], ["O", 0.9218, 0.6542, 0.5763], ["O", 0.122, 0.0895, 0.7951], ["Sr", 0.6429, 0.6429, 0.3122], ["Zr", 0.3716, 0.5116, 0.3954], ["O", 0.3681, 0.5581, 0.4779], ["O", 0.5174, 0.0961, 0.7805], ["O", 0.3394, 0.121, 0.6796], ["O", 0.5207, 0.0667, 0.3024], ["O", 0.0191, 0.4164, 0.7822], ["H", 0.8209, 0.9271, 0.2068], ["H", 0.2293, 0.3643, 0.1942], ["H", 0.1775, 0.7412, 0.1835], ["H", 0.4848, 0.2469, 0.2097], ["H", 0.5144, 0.2149, 0.8909], ["H", 0.8419, 0.4276, 0.9177], ["H", 0.3777, 0.442, 0.8816], ["H", 0.9364, 0.8466, 0.9209]]}, "definitions": "The barrier for holes is the channel's valence edge less the insulator's, and that for electrons is the insulator's conduction edge less the channel's. By our own rule, the glass's valence edge passes over one filled level for every 20 anions, which in oxides usually puts it 0.2 to 0.7 eV under the highest, and with nitrogen can put it further. Its conduction edge passes over up to as many empty levels that are spread over fewer than ten atoms.", "run_times": ["r²SCAN and HSE06 on the channel in our DFT code, 2 runs (3 to 12 atoms): 22 to 28 s each on 16 vCPUs (AMD EPYC, Intel Xeon).", "melt, quench and vibrations of the glass with PET-MAD, 6 runs (99 atoms): 1,698 to 3,676 s each on 4 vCPUs (AMD EPYC).", "r²SCAN relaxation of the glass in our DFT code, 6 runs (99 atoms): 137 to 946 s each on 16 vCPUs (AMD EPYC, Intel Xeon).", "levels of the glass in our DFT code, once with HSE06 and twice with dielectric-dependent PBE0, 6 runs (99 atoms): 280 to 644 s each on 16 vCPUs (AMD EPYC, Intel Xeon).", "melt and quench of the film with PET-MAD, 16 runs (120 atoms): 625 to 4,192 s each on 4 vCPUs (AMD EPYC, Intel Xeon).", "relaxation of the sheet on the film with PET-MAD and D3, 16 runs (156 atoms): 292 to 916 s each on 4 vCPUs (AMD EPYC).", "r²SCAN+rVV10 relaxation of the stack in our DFT code, 15 runs (156 atoms): 89 to 146 s each on 16 vCPUs (AMD EPYC, Intel Xeon).", "r²SCAN+rVV10 relaxation of the stack in our DFT code, with no result as it stopped with an error, 2 runs: 159 to 172 s each on 16 vCPUs (AMD EPYC)."]}